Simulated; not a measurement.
{"formula": "RbBa2P5O15", "space_group": "Pc", "property": "relaxed structure and ground state", "method": {"name": "vdW-DF2", "program": "VASP 6.6.1", "in_general": "The crystal is relaxed with density functional theory in VASP, a plane-wave PAW code, using vdW-DF2, a nonlocal van der Waals functional, with spin. DFT starts from a learned potential's guess (PET-MAD or PET-OMat) where that lies near the starting structure, and from the starting structure too where the guess goes far. A few collinear magnetic orders are tried wherever a moment survives, and the relaxation keeps the starting symmetry unless such an order lowers it. All this is at 0 K, for perfectly ordered crystals, without zero-point energy, spin–orbit coupling or a Hubbard U. VASP gives the energies, forces and stresses, and our own optimiser moves the atoms and the cell, with the stress corrected for the finite cutoff."}, "structure": {"cell": {"a": 8.863, "b": 7.451, "c": 14.124, "beta": 128.39}, "sites": [["Rb", "2a", -0.0031, 0.137, 0.0007], ["Ba", "2a", 0.1862, 0.3424, 0.3812], ["Ba", "2a", 0.5914, 0.373, 0.2902], ["P", "2a", 0.0915, 0.3943, 0.6081], ["P", "2a", 0.392, 0.1573, 0.9852], ["P", "2a", 0.4166, 0.1496, 0.7827], ["P", "2a", 0.7611, 0.3458, 0.6204], ["P", "2a", 0.8054, 0.0496, 0.1878], ["O", "2a", 0.1976, 0.4547, 0.1988], ["O", "2a", 0.2356, 0.2256, 0.6442], ["O", "2a", 0.2964, 0.0133, 0.4801], ["O", "2a", 0.3286, 0.211, 0.8527], ["O", "2a", 0.3601, 0.3237, 0.0332], ["O", "2a", 0.4207, 0.051, 0.2747], ["O", "2a", 0.5801, 0.3594, 0.4906], ["O", "2a", 0.5903, 0.2633, 0.8283], ["O", "2a", 0.6214, 0.1234, 0.0552], ["O", "2a", 0.758, 0.1645, 0.6834], ["O", "2a", 0.8085, 0.1237, 0.2886], ["O", "2a", 0.818, 0.4962, 0.7081], ["O", "2a", 0.938, 0.2951, 0.6172], ["O", "2a", 0.9782, 0.0836, 0.194], ["O", "2a", 0.9927, 0.4371, 0.4769]], "relaxed_in": "vdW-DF2", "starting_structure": "a measured one from the Crystallography Open Database", "before_relaxation": {"space_group": "Pc", "cell": {"a": 8.681, "b": 7.312, "c": 13.837, "beta": 128.5}, "sites": [["Rb", "2a", 0, 0.1419, 0], ["Ba", "2a", 0.1846, 0.3415, 0.3802], ["Ba", "2a", 0.5922, 0.3731, 0.2901], ["P", "2a", 0.092, 0.395, 0.6084], ["P", "2a", 0.3895, 0.158, 0.984], ["P", "2a", 0.4145, 0.1497, 0.7819], ["P", "2a", 0.761, 0.3446, 0.6209], ["P", "2a", 0.8058, 0.0506, 0.1867], ["O", "2a", 0.1997, 0.4541, 0.1991], ["O", "2a", 0.2359, 0.2261, 0.6442], ["O", "2a", 0.291, 0.0118, 0.4781], ["O", "2a", 0.3274, 0.2117, 0.851], ["O", "2a", 0.3575, 0.3255, 0.0327], ["O", "2a", 0.4195, 0.0506, 0.2748], ["O", "2a", 0.5796, 0.3578, 0.4915], ["O", "2a", 0.5911, 0.2612, 0.8286], ["O", "2a", 0.6195, 0.1222, 0.0555], ["O", "2a", 0.7635, 0.1626, 0.6838], ["O", "2a", 0.8168, 0.1234, 0.2912], ["O", "2a", 0.8184, 0.4955, 0.7093], ["O", "2a", 0.9381, 0.2991, 0.6175], ["O", "2a", 0.9764, 0.0848, 0.1891], ["O", "2a", 0.9928, 0.4389, 0.4768]]}}, "values": {"volume_Å3_per_atom": 15.89, "density_g_per_cm3": 3.43, "formation_energy_eV_per_atom": -2.551, "band_gap_eV": 4.85, "least_direct_gap_eV": 4.87, "magnetic_order": "none"}, "measured": ["Measured at 173 K: a = 8.681 Å, b = 7.312 Å, c = 13.837 Å and β = 128.50° (Zhao et al., Journal of the American Chemical Society, 2014; COD 4121993). The relaxed volume is 6.4% larger. In the measured cell, the relaxed fractional coordinates put every atom within 0.06 Å of its measured place."], "notes_on_the_results": {"notes": ["Relaxed RbBa₂P₅O₁₅: space group Pc, 46 atoms in the primitive cell, 15.89 Å³ per atom, 3.43 g/cm³", "Neighbours: Rb has 10 O at 2.86 to 3.58 Å [2 more O at 3.80 to 3.86 Å]. Ba1 and Ba2 have 8 O at 2.68 to 3.18 Å [more O from 3.57 Å]. P1, P2, P3, P4 and P5 have 4 O at 1.50 to 1.68 Å. O1, O5 and O15 have 1 P at 1.51 to 1.52 Å, 2 Ba at 2.77 to 3.01 Å and 1 Rb at 3.19 to 3.27 Å. O2 and O10 have 2 P at 1.63 to 1.68 Å (128 to 137° apart) and 1 Rb at 3.25 to 3.58 Å. O3 and O6 have 1 P at 1.50 Å, 1 Ba at 2.69 to 2.77 Å and 1 Rb at 3.06 to 3.38 Å. O4, O9 and O13 have 2 P at 1.62 to 1.66 Å (131 to 139° apart). O7 and O12 have 1 P at 1.51 Å and 2 Ba at 2.81 to 3.04 Å. O8 and O14 have 1 P at 1.50 to 1.51 Å, 1 Ba at 2.76 to 2.84 Å and 1 Rb at 2.86 to 2.98 Å. O11 has 1 P at 1.51 Å, 2 Ba at 2.68 and 3.18 Å and 1 Rb at 3.05 Å. The shortest Ba–P distance is 3.49 Å and Rb–P 3.64 Å.", "Formation energy: −2.551 eV per atom, from bcc Rb (space group Im-3m), bcc Ba (space group Im-3m), black P (space group Cmce; measured enthalpies usually start from red P or else from white P, which lies higher) and O₂ molecules.", "Magnetism: no moments survive from a start with parallel spins.", "Band gap (vdW-DF2): 4.85 eV, indirect, from the zone-boundary point k = (0.5, 0.5, 0) to Γ. The least direct gap is 4.87 eV, at Γ. Here k is in the reciprocal axes of the conventional cell."]}, "run_times": {"this_calculation": ["The learned potential PET-MAD, first guess at the structure, which DFT may not use (46 atoms): 21 s on 4 vCPUs (AMD EPYC).", "VASP, vdW-DF2 single point, 2 runs (46 atoms): 6.1 min (36 k-points) and 13 min (8 k-points, spin-polarised, light settings) on 32 vCPUs.", "The learned potential PET-OMat, finite-difference Hessian to precondition DFT's relaxation (46 atoms): 24 s on 4 vCPUs (AMD EPYC).", "VASP, vdW-DF2 relaxation (46 atoms, 8 k-points, 6 steps): 24 min on 32 vCPUs (AMD EPYC).", "VASP, vdW-DF2 single point with band energies (46 atoms, 18 k-points, bands at 81 k-points): 29 min on 32 vCPUs (AMD EPYC).", "Together these used 39 vCPU-hours."]}}